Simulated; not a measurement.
{"formula": "Zn3InAlO6", "space_group": "R3m", "property": "lattice thermal conductivity", "of": {"temperature_K": 300}, "method": {"name": "the phonons' Boltzmann equation with three-phonon, four-phonon and isotope scattering, and wave-like tunnelling between branches, on forces from r²SCAN", "program": "The DFT code, phono3py 4.13 and FourPhonon 1.3, with our own scripts for the force constants", "known_error": "In our test of r²SCAN near 300 K on 44 crystals that are bonded in three dimensions, it lay typically 13% above single crystals' measured values and 50% above polycrystals', and one in ten was off by a factor of 2."}, "notes": ["The crystal is taken as perfectly ordered, and any mixing of its elements on one kind of site, as in a solid solution, would usually lower the conductivity, and greatly if their masses differ widely.", "The conductivity is a mean over directions, for the perfect lattice as it is at 0 K, whether or not that survives to this temperature.", "The force constants were fitted to the forces in 128 randomly displaced supercells, with Born charges found by perturbation theory with r²SCAN.", "The strongest bonds set the cubic forces' share, which says little of a loosely held atom.", "The carriers' medians are weighted by the heat that each mode carries, and that of the free path needn't be the product of the other two. These medians follow whichever modes still carry the heat, so more scattering can raise them.", "The carriers' speed along a direction is only its part that way, and the figures that name no direction are of the mean.", "Branches are counted from the lowest at each wavevector.", "The phonons' mesh has 867 wavevectors, and a listed mode's share of the heat is that of all its equivalent wavevectors together. The modes nearest Γ also stand for the longer waves that the mesh misses, so their shares, and those of the lowest frequencies, depend on the mesh.", "Tunnelling between branches is in the conductivity, and is left out of the shares of the heat and of the medians.", "The grains' walls are taken to scatter every phonon. The values by axis within one grain have the bulk crystal's tunnelling.", "An element's sites are numbered in the order in which the structure lists them.", "Wavevectors q are in the reciprocal axes of the conventional cell.", "The remaining notes are on the crystal's structure and ground state.", "The gap of an oxide of Zn, Cd, In or tetravalent Sn in r²SCAN is often half the real one."], "structure": {"cell": {"a": 3.249, "c": 41.285}, "sites": [["Zn", "3a", 0, 0, 0], ["Zn", "3a", 0, 0, 0.1222], ["Zn", "3a", 0, 0, 0.5184], ["In", "3a", 0, 0, 0.2592], ["Al", "3a", 0, 0, 0.3944], ["O", "3a", 0, 0, 0.0612], ["O", "3a", 0, 0, 0.1699], ["O", "3a", 0, 0, 0.349], ["O", "3a", 0, 0, 0.44], ["O", "3a", 0, 0, 0.5659], ["O", "3a", 0, 0, 0.9527]], "relaxed_in": "r²SCAN", "starting_structure": "a calculated one, made by putting other elements into a structure from the Materials Project or the Crystallography Open Database and relaxing it with the learned potential PET-OMat"}, "values": {"conductivity_W_per_m_K": 26, "conductivity_by_axis_W_per_m_K": {"a": 31, "b": 31, "c": 15}, "isotopically_pure_conductivity_W_per_m_K": 27, "conductivity_in_100_nm_grains_W_per_m_K": 12, "conductivity_by_axis_within_one_100_nm_grain_W_per_m_K": {"a": 16, "b": 16, "c": 4.8}, "frequency_below_which_heat_is_carried_in_100_nm_grains_cm-1": {"50%": 105, "90%": 273}, "percent_of_heat_by_the_lowest_three_branches_in_100_nm_grains": 38, "lattice_thermal_diffusivity_mm2_per_s": 9.3, "isochoric_heat_capacity_MJ_per_m3_K": 2.77, "heat_carriers": {"median_free_path_nm": 130, "median_speed_km_per_s": 3.0, "median_lifetime_ps": 43, "percent_of_heat_capacity_that_carries_half_the_heat": 0.94}, "heat_carriers_along_the_best_direction": {"median_speed_km_per_s": 2.4, "median_lifetime_ps": 34, "percent_of_heat_capacity_that_carries_half_the_heat": 0.91}, "heat_carriers_along_the_worst_direction": {"median_speed_km_per_s": 2.6, "median_lifetime_ps": 58, "percent_of_heat_capacity_that_carries_half_the_heat": 0.14}, "frequency_below_which_heat_is_carried_cm-1": {"50%": 68, "90%": 170}, "percent_of_heat_by_frequency_cm-1": {"0 to 50": 34, "50 to 100": 36, "100 to 150": 17, "150 to 200": 5, "200 to 250": 2, "250 to 300": 2, "over 300": 4}, "percent_of_heat_by_branch": {"1": 18, "2": 22, "3": 16, "4": 8, "5": 11, "6": 5, "7 to 33": 21}, "modes_that_carry_the_most_heat": [{"branch": 3, "at": "q = (1/17, 0, 0)", "equivalent_wavevectors": 6, "frequency_cm-1": 46, "speed_km_per_s": 6.5, "lifetime_ps": 140, "percent_of_heat": 8.4}, {"branch": 2, "at": "q = (1/17, 0, 0)", "equivalent_wavevectors": 6, "frequency_cm-1": 21, "speed_km_per_s": 3.0, "lifetime_ps": 270, "percent_of_heat": 3.6}, {"branch": 1, "at": "q = (1/17, 0, 0)", "equivalent_wavevectors": 6, "frequency_cm-1": 19, "speed_km_per_s": 3.0, "lifetime_ps": 250, "percent_of_heat": 3.3}, {"branch": 5, "at": "q = (0, 1/17, 1)", "equivalent_wavevectors": 6, "frequency_cm-1": 68, "speed_km_per_s": 5.9, "lifetime_ps": 54, "percent_of_heat": 2.8}, {"branch": 5, "at": "q = (1/17, 0, 1)", "equivalent_wavevectors": 6, "frequency_cm-1": 68, "speed_km_per_s": 5.7, "lifetime_ps": 52, "percent_of_heat": 2.6}, {"branch": 5, "at": "q = (0, 0, 1)", "equivalent_wavevectors": 2, "frequency_cm-1": 56, "speed_km_per_s": 6.7, "lifetime_ps": 72, "percent_of_heat": 2.1}, {"branch": 1, "at": "q = (1/17, 0, 1)", "equivalent_wavevectors": 6, "frequency_cm-1": 33, "speed_km_per_s": 2.9, "lifetime_ps": 160, "percent_of_heat": 2.1}, {"branch": 6, "at": "q = (1/17, 1/17, 1)", "equivalent_wavevectors": 12, "frequency_cm-1": 90, "speed_km_per_s": 5.4, "lifetime_ps": 29, "percent_of_heat": 2.0}], "heat_capacity_weighted_anharmonic_linewidth_percent_of_frequency": 1.0, "cubic_forces_at_classical_thermal_displacements_percent_of_harmonic": 18, "four_phonon_percent_of_heat_carrying_phonons_scattering": 6, "tunnelling_percent_of_conductivity": 1}, "ground_state": {"method": "r²SCAN", "program": "dft", "energy_above_hull_meV_per_atom": 33, "magnetic_order": "none"}, "notes_on_the_results": {"notes": ["The conductivity would be 7% higher without four-phonon scattering, and 1% lower in the relaxation-time approximation.", "Our own correction for the longest sound waves, which phono3py's mesh samples poorly, gives 13% of the conductivity.", "By the fitted force constants, the lowest optical mode at Γ is 55 cm⁻¹, moving the atoms mostly perpendicular to c, with 46% of its kinetic energy on In, 29% on Zn (16% on Zn2 and 12% on Zn1) and 20% on O; and the lowest mode of the waves that double the cell, at q = (0, 0, 3/2), is 32 cm⁻¹, moving the atoms mostly perpendicular to c, with 54% of its kinetic energy on Zn (27% on Zn1 and 23% on Zn2), 22% on O, 13% on In and 10% on Al. Under 40 cm⁻¹ the fit can be off by tens of cm⁻¹, and can hide a weak instability.", "A separate calculation of its harmonic spectrum, by frozen waves, found no imaginary mode at its own wavevectors."]}, "run_times": {"this_property": ["Drawing of randomly displaced supercells: 3 s on 4 vCPUs (AMD EPYC).", "r²SCAN single point, 102 runs: from 9 s (33 atoms, 18 k-points) to 1.9 min (55 atoms, 20 k-points) on 4 vCPUs, summing to 58 min.", "r²SCAN single point, 30 runs: from 8 s (44 atoms, 15 k-points) to 24 s (55 atoms, 24 k-points) on 16 vCPUs, summing to 5.4 min.", "r²SCAN DFPT permittivity and Born charges with their ground state (11 atoms, 169 k-points, further k-points of its own for the field's response): 70 s on 4 vCPUs (Intel Xeon 6975P-C).", "phono3py and FourPhonon, phonon Boltzmann transport with three-phonon scattering and randomly sampled four-phonon processes, after a fit of force constants to given forces (11 atoms, 867 three-phonon q-points): 3.8 min on 16 vCPUs (AMD EPYC).", "Together these used 6.4 vCPU-hours."]}}